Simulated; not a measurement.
{"formula": "Ra2AmS6", "space_group": "P4_2/nmc", "property": "Bader charges", "method": {"name": "r²SCAN+rVV10, with Bader's analysis of the density", "program": "our DFT code", "known_error": "In our tests on over 100 crystals, our DFT code's and VASP's mean charges of an element differed by 0.01 e in the median, and by about 0.3 e at most, in perchlorates, where our DFT code's match a calculation with all the electrons."}, "notes": ["Sites are numbered by element in the order of the structure's list, and are given only where an element's atoms differ by 0.05 e or more.", "A Bader charge is not an oxidation state: in a salt it's usually smaller, and in an alloy it also counts how the atoms share the space.", "Our own script averages the atoms' charges, and gives any maximum of the density on a bond between two like atoms of a non-metal or metalloid to those atoms.", "The values leave out spin–orbit coupling.", "The remaining notes are on the crystal's structure and ground state.", "Nearly all the compounds of Am and Ra from which the hull is built are copies of like elements' compounds, so a missing competing phase is likelier than usual.", "A partly filled 5f shell has several states in r²SCAN, and a calculation can end in one that is up to 0.1 eV per atom above the lowest, with another gap and another ranking of the magnetic orders. In our tests against measurement, r²SCAN bound trivalent americium too weakly, by about 0.8 eV for each Am atom, and tetravalent by 0.4. So it can make americium divalent where it really isn't.", "The ground state's moments on americium are the spins alone, without the orbital moments that spin–orbit coupling brings. In trivalent americium, the usual kind, the orbital moment cancels the spin, so americium may really have no moment.", "r²SCAN puts the filled 5f levels of americium too high and the empty ones too low, so the real gap may be much wider than r²SCAN's.", "The ground state's two gaps alone don't show whether spin–orbit coupling has inverted the bands.", "r²SCAN+rVV10 can choose the wrong magnetic order, or give one to a crystal that really has none."], "caution": "The crystal's structure or ground state is in some doubt; see the notes after the results.", "structure": {"origin_choice": 2, "cell": {"a": 5.514, "c": 16.05}, "sites": [["Ra", "4c", 0.75, 0.25, 0.1185], ["Am", "2a", 0.75, 0.25, 0.75], ["S", "4d", 0.25, 0.25, 0.2332], ["S", "8g", 0.25, 0.5629, 0.4163]], "relaxed_in": "r²SCAN+rVV10", "starting_structure": "a guess, made by putting other elements into another crystal's structure, with its cell estimated from like compounds, by learned potentials and a fit to DFT's volumes"}, "values": {"mean_charges_e": {"Ra": 1.54, "Am": 1.8, "S": -0.81}, "charges_of_unlike_sites_e": {"S1": -1.18, "S2": -0.63}, "mean_basin_volumes_Å3": {"Ra": 29.6, "Am": 18.3, "S": 27.7}}, "ground_state": {"method": "r²SCAN+rVV10", "program": "our DFT code", "energy_above_hull_meV_per_atom": 17, "magnetic_order": "ferromagnetic", "kind_of_order_is_decided_in_this_method": false}, "notes_on_the_results": {"notes": ["The remaining notes are on the crystal's structure and ground state.", "The magnetic order is undecided, since the lowest states are too close to rank with confidence."]}, "run_times": {"this_property": ["Our DFT code, r²SCAN+rVV10 single point with Bader charges (18 atoms, 100 k-points, spin-polarised): 34 s on 16 vCPUs (AMD EPYC)."]}}